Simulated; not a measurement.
{"formula": "SrV3O7", "space_group": "Pnma", "property": "vacancy", "of": {"defect": "Sr vacancy", "charge": 0}, "method": {"name": "r²SCAN+U (U = 1 eV on V) supercell, relaxed in a fixed cell", "program": "dft"}, "notes": ["It is in an antiferromagnetic supercell of 88 atoms that repeats every 10.6 Å.", "In the compound the chemical potential of Sr is at most its element's, and wherever it is lower, the vacancy costs less by as much.", "Only the neutral defect was calculated, though in a crystal with a gap a charged one may cost less.", "The remaining notes are on the crystal's structure and ground state.", "r²SCAN+U can choose the wrong magnetic order, or give one to a crystal that really has none.", "A U can give moments to a compound with one d electron that really has none, as it does the metal SrVO₃, and VO₂, whose ions really pair."], "structure": {"cell": {"a": 10.928, "b": 10.469, "c": 5.28}, "sites": [["Sr", "4c", 0.0726, 0.25, 0.2201], ["V", "4c", 0.2929, 0.25, 0.7257], ["V", "8d", 0.1897, 0.5178, 0.7308], ["O", "4c", 0.4414, 0.25, 0.7173], ["O", "8d", 0.0457, 0.5518, 0.7413], ["O", "8d", 0.2272, 0.1201, 0.4919], ["O", "8d", 0.2314, 0.1203, 0.9649]], "relaxed_in": "r²SCAN+U (U = 1 eV on V)", "starting_structure": "a calculated one from the Materials Project"}, "values": {"formation_energy_with_its_atom_put_in_its_element_eV": 7.24, "element_as": "fcc Sr (space group Fm-3m, ferromagnetic in r²SCAN, unlike the real metal; the moments lower that metal by about 8 meV per Sr atom)", "change_of_net_moment_muB": 0.0}, "ground_state": {"method": "r²SCAN+U", "program": "dft", "energy_above_hull_meV_per_atom": 10, "magnetic_order": "antiferromagnetic"}, "notes_on_the_results": {"notes": ["Relaxing moves the nearest atoms: 7 O by 0.02 to 0.42 Å outwards. The only distance that shortens by 0.4 Å or more, to under 3.6 Å, is O–Sr, from 3.30 to 2.77 Å.", "The crystal's gap in r²SCAN+U is 2.24 eV, and the vacancy leaves 4.0 empty states in it, about 0.9 eV above the valence band, and 2.0 empty states in it, about 1.9 eV above the valence band. Further empty levels lie down to about 0.3 eV under the conduction band, and its filled levels lie up to about 0.2 eV above the valence band.", "If Sr's charge in the crystal is +2, as was assumed, its vacancy leaves two holes. A U can hold them on single atoms, so relaxations were started with them on chosen atoms, and with none chosen. In the lowest, they go mainly to 1 V at 3.6 Å and 1 V at 3.8 Å from the empty site. The moment within those atoms' spheres is 0.0 μB, against 0.7 in the crystal. Of the three starts, two ended in that state. The start with none chosen ended with them on 2 V at 3.6 Å, 0.04 eV higher, and with a net moment of 2.0 μB in the cell against the lowest's 0.0. No start put a lone hole on a single anion. Other placements may be lower.", "A learned potential (PET-OMat) gave DFT its first guess. It also pushed the atoms around this vacancy to look for other minima, and the lowest that it reached in that way led DFT to the same energy as another starting structure. Two further starting structures for DFT had a new bond between two of the vacancy's anions. One of those gave the lowest form, though those anions moved apart again. Also relaxed: the same site from its first guess, 0.04 eV higher (its largest move is O's 0.50 Å, its shortest new contact is O–Sr at 2.70 Å and its highest filled level lies about 0.3 eV above the valence band)."]}, "run_times": {"this_property": ["The learned potential PET-OMat, relaxations of a supercell with a vacancy (87 atoms, 1 defect position): 3.0 min on 16 vCPUs (Intel Xeon).", "r²SCAN+U relaxation in a fixed cell, 13 runs (6 k-points, spin-polarised): from 92 s (88 atoms, 6 steps) to 8.5 min (87 atoms, 12 steps) on 16 vCPUs (AMD EPYC), summing to 69 min.", "r²SCAN+U single point, 6 runs (spin-polarised): from 19 s (44 atoms, 12 k-points) to 3.8 min (87 atoms, 3×3×3 k-mesh) on 16 vCPUs (AMD EPYC), summing to 14 min.", "Together these used 23 vCPU-hours.", "Its runs, timed or not, include those on the perfect crystal, but not any shared ones behind its element's energy."]}}